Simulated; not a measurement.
{"formula": "Ba3Ti3O6(BO3)2", "space_group": "P-62m", "property": "Seebeck coefficient against doping and temperature", "of": {"carriers": "holes"}, "method": {"name": "Boltzmann equation at a constant relaxation time, on r²SCAN's bands with spin–orbit coupling", "program": "The DFT code and BoltzTraP2 26.3.1"}, "notes": ["BoltzTraP2 interpolated the bands from 66 k-points that symmetry leaves distinct, and misses further points near the edges by about 3 meV.", "Each mass is that of one parabolic band with as many holes and the same conductivity or Seebeck coefficient.", "The values without an axis are for grains of all orientations side by side.", "While one sign of carrier conducts, the coefficient depends on how the relaxation time changes with energy, and not on its length. The second set of values has scattering in proportion to the density of states, which in doped crystals missed measurements by more, nearly always falling short, and sometimes had the wrong sign.", "Doping only moves the Fermi level in the static crystal's bands, which is crude at 10²¹ per cm³. Phonon drag and polarons are left out, and whether the crystal can be so doped or so heated isn't calculated.", "The remaining notes are on the crystal's structure and ground state.", "The gap in r²SCAN is typically 20 to 30% too narrow, by our tests."], "caution": "Some of these results are doubtful; see the notes after them.", "values": {"net_doping_per_cm3": [1e+18, 1e+19, 1e+20, 1e+21], "seebeck_coefficient_microvolt_per_K": {"300 K": [760, 561, 364, 170], "600 K": [818, 619, 421, 222], "900 K": [845, 646, 448, 248]}, "seebeck_coefficient_with_scattering_by_density_of_states_microvolt_per_K": {"300 K": [733, 535, 341, 165], "600 K": [812, 614, 416, 219], "900 K": [840, 642, 443, 244]}, "seebeck_coefficient_by_axis_microvolt_per_K": {"a": {"300 K": [757, 559, 362, 172], "600 K": [811, 613, 415, 214], "900 K": [836, 637, 439, 238]}, "c": {"300 K": [760, 562, 364, 169], "600 K": [820, 622, 423, 224], "900 K": [848, 650, 451, 252]}}, "conductivity_over_relaxation_time_1e18_per_ohm_m_s": {"300 K": [0.0051, 0.051, 0.51, 5.1], "600 K": [0.0051, 0.051, 0.51, 5.1], "900 K": [0.005, 0.05, 0.5, 5.0]}, "conductivity_over_relaxation_time_by_axis_1e18_per_ohm_m_s": {"a": {"300 K": [0.0022, 0.022, 0.22, 2.2], "600 K": [0.0022, 0.022, 0.22, 2.2], "900 K": [0.0021, 0.021, 0.21, 2.0]}, "c": {"300 K": [0.011, 0.11, 1.1, 11], "600 K": [0.011, 0.11, 1.1, 11], "900 K": [0.011, 0.11, 1.1, 11]}}, "fermi_level_below_the_valence_band_top_eV": {"300 K": [-0.16, -0.1, -0.04, 0.03], "600 K": [-0.37, -0.26, -0.14, 0.0], "900 K": [-0.6, -0.42, -0.24, -0.05]}, "conductivity_mass_in_electron_masses": {"300 K": [5.6, 5.6, 5.6, 5.6], "600 K": [5.5, 5.5, 5.5, 5.5], "900 K": [5.6, 5.6, 5.6, 5.6]}, "seebeck_mass_in_electron_masses": {"300 K": [7.9, 7.9, 7.8, 7.3], "600 K": [6.1, 6.1, 6.1, 5.8], "900 K": [5.1, 5.1, 5.0, 4.8]}, "highest_power_factor_over_relaxation_time_1e10_W_per_m_K2_s": {"300 K": 15, "600 K": 25, "900 K": 31}, "doping_at_that_power_factor_per_cm3": {"300 K": 1e+21, "600 K": 1e+21, "900 K": 1e+21}, "seebeck_coefficient_at_that_power_factor_microvolt_per_K": {"300 K": 170, "600 K": 222, "900 K": 248}, "gap_of_these_bands_eV": 2.63}, "structure": {"cell": {"a": 8.8, "c": 3.814}, "sites": [["Ba", "3f", 0.4041, 0, 0], ["Ti", "3g", 0.7657, 0, 0.5], ["B", "2d", "1/3", "2/3", 0.5], ["O", "3f", 0.7363, 0, 0], ["O", "3g", 0.1855, 0, 0.5], ["O", "6k", 0.1858, 0.6813, 0.5]], "relaxed_in": "r²SCAN", "starting_structure": "a measured one from the Crystallography Open Database"}, "ground_state": {"method": "r²SCAN", "program": "dft", "energy_above_hull_meV_per_atom": 14, "magnetic_order": "none"}, "notes_on_the_results": {"notes": ["The holes are so heavy that they may hop rather than move in bands, which the calculation assumes.", "The bands have a gap of 2.63 eV, against a gap of 2.64 eV without spin–orbit coupling.", "Within 0.3 eV of their top, the valence bands have maxima at A (one valley), at H (2 valleys, with one spin, 0.01 eV lower), at A (one valley, 0.02 eV lower) and at L (3 valleys, 0.05 eV lower). Valleys with a barrier of under 15 meV between them count as one. Where the coupling parts the spins, a valley that is named for a point may lie beside it.", "The highest power factor is sought among the dopings of 10¹⁷ to 10²¹ per cm³ that give the coefficient the carriers' own sign, and leave the Fermi level within 0.5 eV of the gap. At 300, 600 and 900 K it is still rising at one of those limits."], "on_the_method": {"known_error": "In our only tests with gaps over 1 eV in r²SCAN, on three oxides and TiCoSb, whose gaps reach 2.2 eV, it fell short of all 14 measured coefficients, typically by a third."}}, "run_times": {"this_property": ["r²SCAN+SOC single point with band energies, 2 runs (20 atoms, 54 k-points): 38 s (bands at 30 k-points) and 66 s (bands at 76 k-points) on 16 vCPUs (AMD EPYC).", "BoltzTraP2, band interpolation and Boltzmann transport (20 atoms, 34 bands, 66 irreducible k-points): 11 s on 4 vCPUs (AMD EPYC).", "BoltzTraP2, band interpolation and search for valleys (20 atoms, 34 bands, 66 irreducible k-points): 3 s on 4 vCPUs (AMD EPYC).", "Together these used 29 vCPU-minutes."]}}